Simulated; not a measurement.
{"formula": "Ta5Te8", "space_group": "C2/m", "property": "relaxed structure and formation energy", "method": {"name": "r²SCAN+rVV10", "program": "dft"}, "notes": ["A learned potential took the relaxation's first steps, and DFT finished it. No distortion of lower symmetry was looked for, except any that an order of spins or orbitals brings, so the crystal may be unstable against one.", "The values with spin–orbit coupling rest on a further run, with no atom moved and the spins started along c. All the others leave it out.", "The hull is built from a list of measured and predicted phases of these elements, in the same method. Most of those were relaxed by a learned potential and then loosely by DFT, which in a few left the potential's cell as it was.", "In our tests the cohesive energies of 22 transition metals missed by 0.4 eV per atom on average, and a compound carries its elements' errors in proportion.", "The states at the Fermi level are averaged over about 0.1 eV.", "A label such as Ta1 counts that element's sites, in the structure's order.", "The formation energy is relative to bcc Ta and trigonal Te.", "Our list of phases has no other structure of this formula, so none was compared.", "The magnetic orders were compared without spin–orbit coupling, which is strong on Ta, and can change which is lowest.", "r²SCAN+rVV10 can give a metal moments that are too large, or that the real one lacks, and can choose the wrong order."], "caution": "Some of these results are doubtful; see the notes after them.", "structure": {"cell": {"a": 13.019, "b": 7.769, "c": 9.18, "beta": 134.25}, "sites": [["Ta", "2a", 0, 0, 0], ["Ta", "4h", 0, 0.3131, 0.5], ["Ta", "4i", 0.2923, 0, 0.5072], ["Te", "4i", 0.0102, 0, 0.7024], ["Te", "4i", 0.4169, 0, 0.1799], ["Te", "8j", 0.2046, 0.2619, 0.2405]], "relaxed_in": "r²SCAN+rVV10", "before_relaxation": {"source": "a guess, made by putting other elements into another crystal's structure, and relaxing or resizing it with learned potentials", "space_group": "C2/m", "cell": {"a": 13.056, "b": 7.835, "c": 9.24, "beta": 134.44}, "sites": [["Ta", "2a", 0, 0, 0], ["Ta", "4h", 0, 0.3135, 0.5], ["Ta", "4i", 0.2851, 0, 0.4968], ["Te", "4i", 0.0142, 0, 0.7103], ["Te", "4i", 0.4226, 0, 0.1882], ["Te", "8j", 0.2029, 0.2632, 0.2383]]}}, "values": {"formation_energy_eV_per_atom": -0.368, "energy_above_hull_meV_per_atom": 52, "cohesive_energy_eV_per_atom": 5.12, "band_gap_eV": 0.0, "states_at_fermi_level_per_eV_per_atom": 0.38, "unenhanced_sommerfeld_coefficient_mJ_per_K2_per_mol_of_atoms": 0.89, "density_g_per_cm3": 9.62, "volume_Å3_per_atom": 25.58, "magnetic_order": "ferromagnetic", "kind_of_order_is_decided_in_this_method": false, "net_moment_μB_per_formula_unit": 1.37, "formation_energy_with_spin_orbit_eV_per_atom": -0.363, "band_gap_with_spin_orbit_eV": 0.0, "states_at_fermi_level_with_spin_orbit_per_eV_per_atom": 0.4, "dimensions_of_bonding": 3, "is_polar": false, "nearest_neighbours_Å": {"Ta–Te": 2.72}, "neighbours": {"Ta1": "6 Te (4 at 2.81 and 2 at 2.83 Å) and 2 Ta at 3.38 Å [TaTe₆ octahedron, angles 84 to 96°]", "Ta2": "6 Te (2 at 2.73, 2 at 2.83 and 2 at 3.01 Å) and 3 Ta (1 at 2.90 and 2 at 3.11 Å) [TaTe₆ octahedron, angles 72 to 116°]", "Ta3": "6 Te (1 at 2.72, 2 at 2.75 and 3 at 2.94 Å) and 3 Ta (2 at 3.11 and 1 at 3.38 Å) [TaTe₆ octahedron, angles 78 to 110°]", "Te1": "4 Ta (1 at 2.83, 1 at 2.94 and 2 at 3.01 Å)", "Te2": "3 Ta (1 at 2.72 and 2 at 2.73 Å)", "Te3": "4 Ta at 2.75 to 2.94 Å"}, "lowest_mixture_of_other_formulas": [{"formula": "Ta2Te3", "space_group": "C2/m", "share_of_atoms": 0.769, "formation_energy_eV_per_atom": -0.417, "structure_is_from": "the Materials Project"}, {"formula": "TaTe2", "space_group": "C2/m", "share_of_atoms": 0.231, "formation_energy_eV_per_atom": -0.428, "structure_is_from": "the Materials Project"}], "energy_above_that_mixture_meV_per_atom": 52}, "notes_on_the_results": {"notes": ["Through its 6 Te, Ta1 shares faces with 2 Ta, and corners with 12 Ta (Ta–Te–Ta 120 to 126°). Through its 6 Te, Ta2 shares edges with 6 Ta, and corners with 4 Ta (Ta–Te–Ta 120 to 126°). Through its 6 Te, Ta3 shares a face with 1 Ta, edges with 6 Ta, and corners with 2 Ta (Ta–Te–Ta 124°).", "The relaxed crystal is itself among the listed phases, one built by analogy with a form of V₅Te₈.", "The magnetic order is undecided, since the lowest states are too close to rank with confidence."], "on_the_method": {"known_error": "On compounds with a large volume per atom in our tests, it missed measured formation enthalpies by 0.06 eV per atom and volumes by 1.7% on average. Its competing phases and elements may have used any of our builds. Put on one zero, their energies agreed within 0.13 meV per atom in nine of ten, but about one magnetic run in fifty ended in another state."}}, "run_times": {"relaxation_and_ground_state": ["The learned potential PET-MAD, first guess at the structure, which DFT may not use (13 atoms): 12 s on 4 vCPUs (AMD EPYC).", "r²SCAN+rVV10 single point (13 atoms, 3×3×3 k-mesh, spin-polarised): 18 s on 4 vCPUs (AMD EPYC).", "r²SCAN+rVV10 single point, 13 runs: from 6 s (13 atoms, 96 k-points, light settings) to 4.0 min (52 atoms, 64 k-points, spin-polarised) on 16 vCPUs (AMD EPYC), summing to 13 min.", "r²SCAN+rVV10 relaxation, 2 runs (spin-polarised): 41 s (13 atoms, 108 k-points, 6 steps) and 97 s (26 atoms, 64 k-points, 5 steps) on 16 vCPUs (AMD EPYC).", "r²SCAN+rVV10 single point with band energies (13 atoms, 256 k-points, bands at 220 k-points, spin-polarised): 53 s on 16 vCPUs (AMD EPYC).", "r²SCAN+rVV10 single point with density of states (13 atoms, 4×4×4 k-mesh, 8×8×8 k-mesh for the density of states, spin-polarised): 22 s on 16 vCPUs (AMD EPYC).", "r²SCAN+rVV10+SOC single point with density of states (13 atoms, 4×4×4 k-mesh, 8×8×8 k-mesh for the density of states): 1.9 min on 16 vCPUs (AMD EPYC).", "Together these used 5.0 vCPU-hours."]}}